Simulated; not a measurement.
{"formula": "Sc3Cu3Bi4", "space_group": "I-43d", "property": "refractive index and optical absorption", "method": {"name": "r²SCAN by independent particles, moved to HSE06's gap, without excitons, local fields, phonons or spin–orbit coupling", "program": "dft", "known_error": "In our tests on 54 crystals with direct gaps over 1.2 eV, it missed the refractive index measured below the gap by 3% on average, while Abbe numbers were about a quarter too high, and absorption near the edge was often only half the measured."}, "notes": ["If p, d or f levels of Bi form a band edge, spin–orbit coupling mixes them, which can brighten a weak or forbidden transition, though not one that parity forbids.", "The onsets share the error of HSE06's gap. In our tests on 56 compounds of Tl, Pb or Bi, HSE06 without spin–orbit coupling missed the measured gap by 0.5 eV on average, and was usually too wide.", "The remaining notes are on the crystal's structure and ground state.", "The ground state's band edges weren't searched for again with spin–orbit coupling, so its gap with that may be too wide. The ground state's two gaps alone don't show whether spin–orbit coupling has inverted the bands.", "With spin–orbit coupling a gap in r²SCAN is usually too narrow, unless the bands are inverted, so it needn't be nearer the real one than the gap without."], "caution": "Some of these results are doubtful; see the notes after them.", "structure": {"cell": {"a": 9.523}, "sites": [["Sc", "12a", 0.375, 0, 0.25], ["Cu", "12b", 0.875, 0, 0.25], ["Bi", "16c", 0.082, 0.082, 0.082]], "relaxed_in": "r²SCAN", "starting_structure": "a calculated one from the Alexandria database"}, "values": {"refractive_index_at_long_wavelengths": 5.62, "electronic_permittivity": 31.5, "refractive_index_at_589_nm": 4.43, "abbe_number": null, "onset_of_direct_absorption_at_1_per_μm_eV": 0.8, "onset_above_band_gap_eV": 0.21, "onset_of_direct_absorption_at_10_per_μm_eV": 1.04, "direct_absorption_at_589_nm_per_μm": 94, "efficiency_of_an_ideal_solar_cell_0.5_μm_thick_by_direct_absorption_percent": 16.8}, "ground_state": {"method": "r²SCAN", "program": "dft", "energy_above_hull_meV_per_atom": 132, "magnetic_order": "none"}, "notes_on_the_results": {"notes": ["Every transition is moved up by 0.22 eV, which makes the least direct gap 0.70 eV, as in HSE06. The band gap in HSE06 is 0.59 eV, and without phonons nothing is absorbed between the two.", "The transition across r²SCAN's least direct gap, at Γ, is weak: its Kane energy 2|p|²/m is 0.11 eV, as a mean over polarisations. Several states lie at each end, and the Kane energy is summed over those at one end. The first transition at that point whose mean Kane energy is 1 eV or more lies 0.62 eV higher.", "Up to 8 eV, the mean ε₂, smoothed by 0.1 eV, has a peak of 47 at 1.8 eV.", "Light of 589 nm lies above the direct gap, so the index there is the real part of a complex one, which we haven't tested and which can change fast with the wavelength. The index doesn't rise from 656 nm to 486, where it is 4.94 and 3.52, so it has no Abbe number.", "Sunlight (AM1.5G) offers 62.6 mA/cm² above the band gap of 0.59 eV, of which a film 500 nm thick on a mirror, with no reflection at its front, absorbs 56.6 by direct transitions. With only the radiative loss of a perfect absorber with that gap, a film's efficiency would be 16.8%.", "Spin–orbit coupling, which is left out, narrows the least direct gap by 0.24 eV, and may move the onsets by as much. A solar cell's efficiency could be far from this one.", "Spin–orbit coupling may invert these bands, which would make this spectrum's edge false.", "The remaining notes are on the crystal's structure and ground state.", "In r²SCAN, a gap as narrow as this crystal's is often half the real one, or less."]}, "run_times": {"this_property": ["HSE06 single point with band energies (20 atoms, 32 k-points, bands at 1 k-point): 28 s on 16 vCPUs (AMD EPYC).", "r²SCAN single point with independent-particle optics (20 atoms, 5×5×5 k-mesh, 262 bands, k·p interpolation between the k-points): 2.8 min on 4 vCPUs (Intel Xeon).", "r²SCAN single point with independent-particle optics (20 atoms, 5×5×5 k-mesh, 1 k-point for the optics, 55 empty bands): 79 s on 4 vCPUs (Intel Xeon).", "Together these used 24 vCPU-minutes."]}}